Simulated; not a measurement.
{"formula": "SnP4O11", "space_group": "Cmce", "property": "surface energy and band edges", "of": {"face": "(0 2 1)", "termination": "2 O, with O (out of 6 O) at 0.14 Å, half a plane of P6O4 at 1.26 Å, 2 O at 1.55 Å, Sn at 1.72 Å, 2 O at 1.93 Å, 2 P at 2.17 Å, 5 O (out of 6 O) at 2.42 Å and 3 O at 2.87 Å beneath it as cut"}, "method": {"name": "r²SCAN on a slab", "program": "dft"}, "notes": ["The cut isn't flat, but goes round some atoms.", "The cut breaks 5.6 Sn–O (2.37 to 2.46 Å) and 1.1 P–O (1.64 Å) bonds per nm², besides 1.1 Sn–O (2.87 Å) contacts, for the two new faces together.", "The slab is bare and stoichiometric. A learned potential (PET-OMat) chose its cut and starting positions, from which r²SCAN relaxed it, with its middle held.", "The values leave out spin–orbit coupling.", "The remaining notes are on the crystal's structure and ground state.", "The gap in r²SCAN is typically 20 to 30% too narrow, by our tests."], "caution": "Some of these results are doubtful; see the notes after them.", "structure": {"cell": {"a": 13.176, "b": 12.466, "c": 12.106}, "sites": [["Sn", "8f", 0, 0.2175, 0.0155], ["P", "8d", 0.2041, 0, 0], ["P", "8f", 0, 0.0601, 0.2708], ["P", "16g", 0.1642, 0.0837, 0.6718], ["O", "8e", 0.25, 0.3689, 0.25], ["O", "8f", 0, 0.0887, 0.3881], ["O", "8f", 0, 0.139, 0.1794], ["O", "16g", 0.095, 0.0215, 0.7555], ["O", "16g", 0.1159, 0.1703, 0.6101], ["O", "16g", 0.1524, 0.1046, 0.9951], ["O", "16g", 0.2157, 0.0074, 0.3967]], "relaxed_in": "r²SCAN", "starting_structure": "a calculated one from the Materials Project", "slab": {"atoms": 128, "thickness_A": 11.1, "surface_cell": {"a": 13.18, "b": 15.13, "gamma": 64.2}}}, "values": {"surface_energy_J_per_m2": null, "ionisation_energy_eV": null, "electron_affinity_eV": null}, "ground_state": {"method": "r²SCAN", "program": "dft", "energy_above_hull_meV_per_atom": 25, "magnetic_order": "none"}, "notes_on_the_results": {"notes": ["More than 3.5 Å below the face, neighbouring atoms move 1.8 Å against each other as the slab relaxes, so it may no longer be a piece of this crystal. So its figures are unreliable, and none is given as a value.", "The remaining notes are on the crystal's structure and ground state.", "The crystal's relaxation began in space group P2_1/c with 64 atoms in the primitive cell, and ended within 0.03 Å of the higher symmetry of space group Cmce."], "on_the_method": {"known_error": "None applies, since it gives no value."}}, "run_times": {"this_property": ["The learned potential PET-OMat, first guess at the structure, which DFT may not use (64 atoms): 35 s on 4 vCPUs (AMD EPYC).", "The learned potential PET-OMat, screening and relaxations of candidate slabs, 4 runs: from 4.4 min (at most 128 atoms, 1 face) to 23 min (at most 200 atoms, 6 faces) on 16 vCPUs (AMD EPYC), summing to 53 min.", "r²SCAN relaxation in a fixed cell, 5 runs (4 k-points, cell with vacuum): from 76 s (192 atoms, 8 steps) to 7.5 min (192 atoms, 12 steps) on 16 vCPUs, summing to 18 min.", "r²SCAN single point, 10 runs: from 9 s (64 atoms, 18 k-points) to 2.1 min (192 atoms, 4 k-points, cell with vacuum) on 16 vCPUs, summing to 9.2 min.", "r²SCAN single point with band energies, 4 runs: from 12 s (64 atoms, 8 k-points, bands at 1 k-point) to 6.5 min (192 atoms, 6 k-points, bands at 14 k-points, cell with vacuum) on 16 vCPUs, summing to 8.9 min.", "HSE06 single point with band energies (64 atoms, 8 k-points, bands at 1 k-point): 24 s on 32 vCPUs (AMD EPYC).", "HSE06 single point, 2 runs (128 atoms, cell with vacuum): 83 s (1 k-point) and 94 s (2 k-points) on 16 vCPUs.", "Together these used 25 vCPU-hours.", "These runs were for 3 cuts of its faces together."]}}